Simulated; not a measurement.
{"property": "capture of carriers at a defect's level", "host": "diamond", "formula": "C", "space_group": "Fd-3m", "defect": "Se on a site of C", "symbol": "Se_C", "level": "(0/-1)", "series": ["Capture at the levels of Se_C in diamond", "Capture at the (0/-1) level of Se_C in diamond, alone and with a neighbouring defect", "Capture at the (0/-1) level of defects on a site of C in diamond", "Capture at the (0/-1) level of Se on a group-IV site, in several hosts"], "method": "Every value is calculated by DFT, and not measured, in our plane-wave PAW DFT code. Each is under its method's name: the screened hybrid HSE06; DD-r²SCAN, which is r²SCAN with a share of 1/ε∞ = 0.173 of unscreened exact exchange; the middle-range hybrid HISS; or plain r²SCAN, whose gap is too narrow. The cell has 216 sites, on r²SCAN's lattice, with a shifted 2×2×2 k-mesh and smooth cutoffs centred on 390 eV (HSE06 and HISS) and 450 eV (DD-r²SCAN and r²SCAN). Each charge's start came from a search of many sites, shapes and spins in r²SCAN and HSE06. HSE06 relaxed those starts. To find two states that a downhill path joins, one charge's structure is then given the other charge and relaxed. Each method relaxed both states at those spins, and followed each along the line through the minima, with closed shells kept unpolarised. Lower electronic states were searched for at both minima's structures, and not at the other points. The points take a looser SCF tolerance than the default, which moved a test's energy by under 0.2 meV. Where the carrier leaves its orbital on the defect, the difference of the two curves is extended as a straight line. Levels have Kumagai and Oba's correction (Phys. Rev. B 89, 195205), and count from that method's own band edges. Cross-sections follow Alkauskas, Yan and Van de Walle (Phys. Rev. B 90, 075202), on each method's anharmonic curves. All take HSE06's electron–phonon coupling with the bands within 26 meV of the edge, uncorrected for the cell's charge, and a point charge's Sommerfeld factor at HSE06's harmonic mean mass. That analysis is by our own code. There is no spin–orbit coupling, dispersion term, vibrational entropy or narrowing of the gap by vibrations.", "lab_check": {"result": "This kind missed most of the marks that were set before it was compared with measurements. Only its levels passed. The figures are HSE06's, mostly for Si, Ge and GaN, and no gate oxide or silicon nitride was checked.", "levels": "Passed in HSE06 and DD-r²SCAN, and missed in the other two. 55 of 57 were found, and missed by 0.13 eV on average (10% of the gap), and by up to 0.67. DD-r²SCAN's missed by 0.13, HISS's by 0.18 and r²SCAN's by 0.28. Differences within a host missed by 0.14 eV, which is 90% of their mean size, though those over 0.2 eV had the right sign in 93% of pairs. The only three in oxides (Ga₂O₃ and ZnO) were all about 0.4 eV too shallow (34 to 71% of their depth). HSE06's gaps of GaN and AlN are 8% too narrow, and the other hybrids' 5 to 16% too wide. Oxides' gaps may be further off.", "relaxation_energies": "Missed. 20 were too large by 0.17 eV on average (53% of the measured mean), as an offset and not a factor, and the other hybrids' were larger still. In GaN about 0.07 eV of that comes from how the measured ones are defined. Changes within a host were good to 28%, and those over 0.1 eV had the right sign in 96% of pairs. Ten phonon energies were 37% too low, largely as they leave out the ions beyond the cell.", "light": "Missed. All 16 energies were too low, by 0.45 eV on average (17%; DD-r²SCAN's missed by 12% and HISS's by 11%) and by up to 1.3 in ZnO, though changes over 0.2 eV within a host all had the right sign. Ten widths in GaN were within 11% on average, but their order was unreliable.", "cross_sections": "Missed badly. 30 of 44 got a value. The 16 that release under three times their relaxation energy were off by a median factor of 10, and by up to 10⁵. The other 14 were off by a median factor of about 6,000, and by up to 10¹⁰ or more, nearly all too low, as were all 7 at attractive centres.", "barriers": "Missed. The cross-sections' own had a value for only 11, which missed by 0.02 eV on average, or as much as their size. Of the 16 classical barriers on the curves, 8 were under 0.1 eV, and the rest were 0.12 to 2.3 eV. So a high barrier or a small cross-section here doesn't show that the real capture is slow."}, "known_error": "A random sample, of 69 levels of 25 defects, was repeated in HSE06 in a cell about twice as large, at one k-point. In gaps over 2 eV the levels moved by 0.3% of the gap on average, the relaxation energies by 1.5% of their mean and the barriers by 5% of theirs. In narrower gaps those were 1.3%, 7% and 27%, the last mostly in a few cases. Cross-sections typically moved under twofold, but at worst by over 10⁵ (in Ge). By the later, fuller set of those repeats, about one in nine distances between the minima, and one in seven Huang–Rhys factors, moved by 10% or more. Searching 26 crossings in all coordinates changed their barriers by about 20% of their mean, and lowered 5 by over 0.1 eV. In a small cell, VASP's HSE06 repeated 172 sums of the two relaxation energies to 0.3% of their mean in the wider gaps, and to 0.5% in the narrower. In one more it ended in another electronic state, and was 55% higher. A barrier that rests on an extended curve is rough. Searching 47 defects again, with three times the random moves, found a state that was over 0.1 eV lower at 5 of their 154 stable charges (3%), all in oxides.", "definitions": "Q is the mass-weighted distance along the straight line from the higher charge's minimum (x = 0) to the lower's (x = 1). A charge's relaxation energy is its energy at the other's structure above its own minimum. Its phonon energy is from the cell's curvature along Q about that minimum, and its Huang–Rhys factor counts the phonons in its relaxation. A barrier on the curves is the least classical energy at which the two states meet, with the carrier at its band's edge. Tunnelling or a crossing off the line can make a real activation energy far lower, and a repulsive centre's field adds to it. Marcus's is (released − λ)²/4λ, for the mean relaxation energy λ, where the two are within twofold. A capture is inverted if it releases more than the final charge's relaxation energy. Light's energies are vertical ones, between the level and that band's edge. They're given where they lie in the gap and both charges keep the carrier on the defect, and don't show that it glows. A width is at half height, for a Gaussian. It takes one vibration along the line for all those in the cell, and so is narrower than they would give wherever soft and stiff ones both take part. A cross-section is for direct capture by many phonons alone, into one final structure, and is the coefficient over √(3kT/m), with the density-of-states mass. It leaves out capture through excited or hydrogen-like states, other vibrations, Auger capture and light, so a real one can be far larger. The carrier is taken to be in its band, though many oxides trap holes by themselves. A host's atom between the sites, with an empty site beside it, has sometimes just swung aside by about 1 Å, with its bonds whole. A small v is a vacancy.", "notes_with_values_in_HSE06_unless_they_name_another_method": ["Some of these results are doubtful; see the notes after them."], "band_gap_eV": {"HSE06": 5.29, "DD-r²SCAN": 5.59, "HISS": 6.02, "r²SCAN": 4.36}, "level_above_valence_band_eV": {"HSE06": 5.21, "DD-r²SCAN": 5.33, "HISS": 5.84, "r²SCAN": 4.57}, "distance_between_the_minima_u½Å": {"HSE06": 0.66, "DD-r²SCAN": 0.73, "HISS": 0.82, "r²SCAN": 2.44}, "longest_move_of_an_atom_Å": {"HSE06": 0.06, "DD-r²SCAN": 0.08, "HISS": 0.11, "r²SCAN": 0.23}, "states": [{"charge": 0, "net_spin_μB": 0, "structure_in_HSE06": "One Se lies on a 4-fold site of C, with 4 C at 1.82 to 1.84 Å.", "relaxation_energy_eV": {"HSE06": 0.21, "DD-r²SCAN": 0.28, "HISS": 0.44, "r²SCAN": 0.28}, "phonon_energy_meV": {"HSE06": 65, "DD-r²SCAN": 68, "HISS": 79, "r²SCAN": 36}, "Huang_Rhys_factor": {"HSE06": 3.3, "DD-r²SCAN": 4.1, "HISS": 5.5, "r²SCAN": 7.8}}, {"charge": -1, "net_spin_μB": 1, "structure_in_HSE06": "One Se lies on a 4-fold site of C, with 4 C at 1.84 to 1.89 Å.", "relaxation_is_a_rough_one_from_an_extended_curve_in": "r²SCAN", "relaxation_energy_eV": {"HSE06": 0.19, "DD-r²SCAN": 0.2, "HISS": 0.25, "r²SCAN": 0.3}, "phonon_energy_meV": {"HSE06": 61, "DD-r²SCAN": 57, "HISS": 59, "r²SCAN": 29}, "Huang_Rhys_factor": {"HSE06": 3.1, "DD-r²SCAN": 3.6, "HISS": 4.2, "r²SCAN": 10.0}}], "electron_capture": {"reaction": "Se_C(0) + e⁻ → Se_C(-1)", "centre": "neutral", "energy_released_eV": {"HSE06": 0.08, "DD-r²SCAN": 0.26, "HISS": 0.18, "r²SCAN": -0.21}, "barrier_on_the_curves_eV": {"HSE06": 0.02, "DD-r²SCAN": 0.01, "HISS": 0.01}, "Marcus's_barrier_eV": {"HSE06": 0.02, "DD-r²SCAN": 0.0, "HISS": 0.02, "r²SCAN": 0.21}, "emitted_light_eV": {"DD-r²SCAN": 0.06}, "absorbed_light_that_frees_the_carrier_eV": {"HSE06": 0.29, "DD-r²SCAN": 0.54, "HISS": 0.62, "r²SCAN": 0.07}, "direct_multiphonon_cross_section_at_300_K_cm²": {"HSE06": 1.9e-15, "DD-r²SCAN": 6.3e-15, "HISS": 5e-15, "r²SCAN": 1.3e-18}, "its_range_among_the_hybrids_in_decades": 0.5, "in_HSE06": {"coupling_eV_per_u½Å": 0.067, "coupling_taken_at": "Se_C(-1)", "Sommerfeld_factor_at_300_K": 1.0, "coefficient_at_300_K_cm³_per_s": 3.2e-08, "cross_section_cm²": {"150 K": 2.8e-15, "450 K": 1.4e-15}, "its_activation_energy_near_300_K_eV": -0.02}}, "hole_capture": {"reaction": "Se_C(-1) + h⁺ → Se_C(0)", "centre": "attractive", "energy_released_eV": {"HSE06": 5.21, "DD-r²SCAN": 5.33, "HISS": 5.84, "r²SCAN": 4.57}, "barrier_rests_on_an_extended_curve_in": "DD-r²SCAN and HISS", "barrier_on_the_curves_eV": {"HSE06": "over 2.5", "DD-r²SCAN": "over 2.5", "HISS": "over 2.5", "r²SCAN": "not found, as the level stops moving"}, "Marcus's_barrier_eV": {"HSE06": "over 2.5", "DD-r²SCAN": "over 2.5", "HISS": "over 2.5", "r²SCAN": "over 2.5"}, "emitted_light_eV": {"HSE06": 5.0, "DD-r²SCAN": 5.05, "HISS": 5.4, "r²SCAN": 4.29}, "its_width_at_0_K_eV": {"HSE06": 0.28, "DD-r²SCAN": 0.33, "HISS": 0.45}, "absorbed_light_that_frees_the_carrier_eV": {"DD-r²SCAN": 5.53}, "doubts_on_the_cross_section": "In HSE06 the capture releases over three times its relaxation energy, where one vibration gives far too little, and other routes usually take over. An attractive centre often captures much faster through its hydrogen-like states.", "direct_multiphonon_cross_section_at_300_K_cm²": {"HSE06": "under 1e-24", "DD-r²SCAN": "under 1e-24", "HISS": "under 1e-24"}, "in_HSE06": {"coupling_eV_per_u½Å": 0.029, "coupling_taken_at": "Se_C(0)", "Sommerfeld_factor_at_300_K": 16.0}}, "agreement_between_methods": {"the_level_lies": {"in the gap's upper half": "HSE06, DD-r²SCAN and HISS", "outside the gap": "r²SCAN"}, "the_lower_barrier_on_the_curves_is": {"the electron's": "HSE06, DD-r²SCAN and HISS"}, "the_electron's_capture_is": {"not inverted": "HSE06, HISS and r²SCAN", "inverted": "DD-r²SCAN"}, "the_hole's_capture_is": {"inverted": "HSE06, DD-r²SCAN, HISS and r²SCAN"}, "range_of_λ_among_the_hybrids_as_percent_of_its_mean": 55}, "atoms_in_HSE06": {"orbital_that_takes_the_carrier": "By Löwdin's projections at x = 0.5 and one k-point, which can make like atoms differ, it has 27% on Se1 (mostly p), 12% on C2 (mostly p) and 12% on C1 (mostly p), and 9% on the half of the atoms that is furthest from the defect.", "bonds_and_near_distances_that_change_most_Å_from_0_to_-1": ["C2–Se1 1.821 → 1.887", "C1–Se1 1.819 → 1.884", "C7–Se1 2.441 → 2.406", "C8–Se1 2.441 → 2.406", "C5–Se1 2.436 → 2.406", "C6–Se1 2.436 → 2.406"], "columns": "atom | place at x = 0, in Å from the defect's middle | move to x = 1, in Å | moments at x = 0 and 1, in μB", "nearest_atoms": ["Se1 | 0.00 0.00 0.00 | 0.00 0.06 0.00 | 0.00 0.25", "C1 | 0.98 -1.18 -0.98 | 0.00 -0.04 0.00 | 0.00 0.09", "C2 | -0.98 -1.18 0.98 | 0.00 -0.05 0.00 | 0.00 0.09", "C3 | 1.17 0.79 1.18 | 0.01 0.03 0.01 | 0.00 0.03", "C4 | -1.18 0.79 -1.17 | -0.01 0.03 -0.01 | 0.00 0.03", "C5 | 1.85 1.58 0.07 | 0.00 0.01 0.00 | 0.00 0.02", "C6 | -0.07 1.58 -1.85 | 0.00 0.01 0.00 | 0.00 0.02", "C7 | 0.07 1.58 1.85 | 0.00 0.01 0.00 | 0.00 0.02", "C8 | -1.85 1.58 -0.07 | 0.00 0.01 0.00 | 0.00 0.02"]}, "curves_in_HSE06": {"columns": "x | Q in u½Å | the cell's energy in eV above its own minimum, of Se_C(0) | of Se_C(-1). Brackets mark a point that the curve leaves out, as one charge's electrons are changing their state there or before it, and a dash one that wasn't obtained.", "points": ["-3.41 | -2.23 | 2.590 | –", "-2.50 | -1.64 | 1.397 | (2.016)", "-1.64 | -1.08 | 0.603 | (1.221)", "-0.80 | -0.53 | 0.143 | (0.586)", "0.00 | 0.00 | 0.000 | 0.185", "0.25 | 0.16 | 0.014 | 0.105", "0.50 | 0.33 | 0.054 | 0.047", "0.75 | 0.49 | 0.121 | 0.012", "1.00 | 0.66 | 0.213 | 0.000", "1.86 | 1.22 | 0.720 | 0.142", "2.77 | 1.82 | 1.550 | 0.597", "3.72 | 2.44 | 2.695 | 1.392", "4.75 | 3.11 | 4.210 | 2.587"]}, "host_crystal": {"primitive_cell_Å": ["0.0000 1.7799 -1.7799", "-1.7799 -1.7799 0.0000", "0.0000 1.7799 1.7799"], "supercell_matrix": [[-3, 0, 3], [-3, 0, -3], [-3, -6, -3]], "nearest_image_Å": 10.7, "means_over_directions_in_r²SCAN": {"optical_permittivity": 5.78, "static_permittivity": 5.78}, "masses_of_one_band_and_valley_in_HSE06": {"electron": {"density_of_states": 0.48, "harmonic_mean": 0.37}, "hole": {"density_of_states": 0.61, "harmonic_mean": 0.33}}}, "notes_on_the_results": {"notes_with_values_in_HSE06_unless_they_name_another_method": ["This Se_C(0) lies 0.05 eV above the lowest that was found at that charge. The level between the two charges' lowest states is at 5.26 eV from the valence band's edge.", "In r²SCAN the level lies outside the gap, so one of the two charges would give up its carrier to a band.", "In r²SCAN the level stops moving along the line before it reaches the valence band. An excited state, which an extended curve may follow, or other motions could still take it there, so this doesn't show that holes are captured slowly."]}, "run_times": ["HSE06 relaxation and search for lower electronic states in our DFT code, 3 runs (216 atoms): 23 to 43 s each on one H100.", "HSE06 in our DFT code: both charges' relaxations, the points of both curves, and the searches for lower electronic states (216 atoms): 184 s on one H100.", "HSE06 relaxation of the perfect supercell, and band edges in the primitive cell, in our DFT code (216 atoms): 9 s on one H200.", "HSE06 electron–phonon couplings with the band edges in our DFT code (216 atoms): 124 s on one H100.", "DD-r²SCAN in our DFT code: both charges' relaxations, the points of both curves, and the searches for lower electronic states (216 atoms): 363 s on one H100.", "DD-r²SCAN relaxation of the perfect supercell, and band edges in the primitive cell, in our DFT code (216 atoms): 23 s on one H200.", "HISS in our DFT code: both charges' relaxations, the points of both curves, and the searches for lower electronic states (216 atoms): 254 s on one H100.", "HISS relaxation of the perfect supercell, and band edges in the primitive cell, in our DFT code (216 atoms): 27 s on one H200.", "r²SCAN in our DFT code: both charges' relaxations, the points of both curves, and the searches for lower electronic states (216 atoms): 1,485 s on 32 vCPUs (AMD EPYC 9755).", "r²SCAN relaxation of the perfect supercell, and band edges in the primitive cell, in our DFT code (216 atoms): 22 s on 32 vCPUs (AMD EPYC)."]}